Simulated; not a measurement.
{"material": "amorphous In₅₉Ge₂₂W₁₉ oxide", "family": "amorphous oxide semiconductors", "design": {"base": "In", "second": "W", "second_percent": 19, "third": "Ge", "third_percent": 22, "fourth": null, "fourth_percent": 0}, "nominal_atomic_percent": {"Ge": 7.6, "In": 20.38, "O": 65.46, "W": 6.56}, "method": "One cell of this glass, which learned potentials quenched from the melt and DFT then relaxed. One cell's values scatter about the glass's. Springs kept the hot anions from pairing. So fast a quench leaves more disorder than a real glass has, and the composition may really crystallise or unmix. VASP then calculated the cells in r²SCAN+rVV10 at one k-point, without spin. A cell counts as relaxed if no force is over 0.15 eV/Å. A learned potential proposes how the ions follow a strain or a field, and directions in which it slides are pinned. That can leave one cell's modulus a fifth too high. The moduli are Voigt's averages, an upper bound. Neighbours are counted within 1.32 times the cation's usual distance to its three nearest anions, and their means are over the cations. The mean bond length averages each kind of bond's median. The formation energy is from the elements' crystals and molecules, whose runs had their own cutoff and k-meshes, with no correction. The electrons' responses are plain r²SCAN's. The spectrum is of independent electrons on a finer mesh, with the empty bands raised by HSE06's shift. Tauc's line is fitted where α is 30,000 to 200,000 per cm, and no gap is given where it ends well below the cells' lowest transitions. The index is at 633 nm, from ε∞ in a finite field, with that spectrum's dispersion.", "check_against_measurements": {"summary": "Against measurements on dense films and bulk glasses of oxides and oxynitrides, this method's mean error, and its root-mean-square error in a change, were: density 1% low and 5% (45 cases); Young's modulus 18% low and 21% (29 cases); index 1% high and 3% (34 cases); dielectric constant κ 3% low and 37% (76 cases); Tauc gap 13% low and 23% (31 cases, and 1 with no value). Over amorphous materials of all sorts, they were 1% high and 2% for 50 bond lengths, and 1% high and 13% for 53 coordination numbers. No formation energy or thermal conductivity was compared.", "properties": {"density": {"bar": "met", "least_change_taken_as_resolved": "12%"}, "Young's modulus": {"bar": "missed, with an error in a change of 21% (23% among films), against a bar of 11% and 64% for predicting no change", "least_change_taken_as_resolved": "26%"}, "refractive index": {"bar": "missed, with an error in a change of 4.1% among films, against a bar of 3.5% and 19% for predicting no change", "least_change_taken_as_resolved": "7%"}, "dielectric constant κ": {"bar": "missed, with an error in a change of 37% (45% among films), against a bar of 15% and 90% for predicting no change", "least_change_taken_as_resolved": "57%"}, "mean bond length": {"bar": "missed, with an error in a change of 2.7% among films, against a bar of 2% and 22% for predicting no change", "least_change_taken_as_resolved": "4%"}, "mean coordination number": {"bar": "missed, with an error in a change of 13% (15% among films), against a bar of 10% and 69% for predicting no change", "least_change_taken_as_resolved": "17%"}}}, "atoms_in_the_cell": {"Ge": 7, "In": 20, "O": 65, "W": 7}, "density_g_per_cm3": 6.435, "youngs_modulus_gpa": 96.921, "mean_coordination": 5.324, "mean_bond_length_angstrom": 2.036, "formation_energy_ev_per_atom": -1.914, "static_dielectric_constant": 13.348, "refractive_index": 2.018, "tauc_gap_ev": 3.636, "bulk_modulus_gpa": 83.703, "shear_modulus_gpa": 37.077, "electronic_dielectric_constant": 3.895, "hse06_gap_between_levels_at_gamma_ev": 3.366, "failures": [], "structure_from_the_learned_potential": {"cubic_cell_side_angstrom": 11.008, "positions_angstrom": {"Ge": [[5.083, 5.953, 4.143], [8.041, 4.703, 3.309], [10.384, 5.0, 9.807], [3.203, 1.431, 10.803], [3.615, 8.439, 2.291], [1.59, 6.941, 6.677], [0.723, 10.201, 0.323]], "In": [[8.207, 9.948, 5.903], [7.978, 2.237, 5.958], [2.333, 4.096, 8.44], [5.366, 10.795, 4.293], [5.446, 0.153, 1.134], [2.253, 9.632, 5.146], [7.026, 8.205, 3.218], [5.244, 8.341, 10.132], [6.334, 5.511, 7.577], [1.885, 6.862, 10.927], [5.014, 8.454, 6.775], [2.596, 9.593, 8.831], [0.397, 6.253, 3.807], [7.964, 6.363, 0.334], [0.104, 1.563, 6.516], [8.436, 10.146, 0.352], [0.251, 1.937, 9.996], [7.877, 1.314, 2.911], [7.697, 3.047, 10.807], [4.085, 2.671, 3.095]], "O": [[7.596, 4.042, 6.802], [5.125, 6.329, 5.847], [0.511, 7.361, 8.146], [7.32, 0.608, 4.853], [4.851, 7.471, 3.196], [4.667, 4.598, 8.88], [0.809, 10.04, 2.026], [2.113, 10.999, 10.549], [6.507, 10.114, 2.632], [5.295, 1.269, 7.453], [1.837, 0.733, 5.748], [0.593, 2.702, 8.143], [9.554, 8.771, 6.985], [7.937, 8.176, 1.293], [2.283, 7.4, 1.896], [4.176, 4.666, 3.507], [3.168, 2.986, 6.86], [0.731, 8.701, 10.417], [7.281, 1.597, 9.245], [5.734, 1.489, 2.723], [6.825, 6.001, 3.579], [9.868, 6.402, 10.625], [6.547, 10.132, 10.442], [8.872, 8.815, 4.197], [9.901, 5.049, 8.113], [2.627, 8.472, 6.968], [7.148, 4.908, 9.875], [6.389, 8.977, 5.227], [2.387, 2.724, 10.055], [9.117, 8.984, 9.692], [9.796, 3.435, 10.379], [10.379, 0.175, 10.764], [5.568, 3.505, 0.52], [7.766, 1.237, 0.847], [0.445, 4.693, 2.464], [0.766, 2.163, 1.057], [10.023, 2.148, 3.297], [9.371, 5.368, 4.251], [5.768, 6.576, 0.24], [9.304, 0.688, 6.549], [0.217, 9.922, 4.616], [2.849, 0.547, 8.111], [3.476, 1.389, 1.493], [4.295, 1.576, 4.887], [4.137, 10.311, 5.977], [8.188, 4.609, 1.569], [7.187, 10.315, 7.743], [3.431, 5.256, 0.24], [7.534, 3.189, 3.969], [3.237, 7.819, 9.722], [4.761, 9.808, 8.614], [0.444, 10.268, 8.236], [9.271, 10.58, 2.296], [5.911, 7.37, 8.331], [2.557, 5.635, 7.152], [4.378, 9.238, 0.919], [3.427, 9.766, 3.426], [0.038, 5.961, 5.946], [10.61, 7.714, 2.57], [1.117, 5.158, 9.908], [1.721, 7.445, 4.91], [4.791, 0.977, 10.232], [9.881, 3.323, 5.916], [1.909, 2.579, 3.616], [8.172, 6.381, 6.503]], "W": [[10.339, 9.378, 3.175], [5.05, 4.948, 10.631], [9.407, 5.113, 6.371], [6.145, 0.283, 8.774], [0.488, 2.892, 2.627], [10.44, 8.823, 8.498], [3.514, 1.283, 6.599]]}}, "structure_relaxed_by_dft": {"cubic_cell_side_angstrom": 10.981, "positions_angstrom": {"Ge": [[5.027, 5.931, 4.196], [7.947, 4.676, 3.205], [10.34, 5.063, 9.496], [3.136, 1.403, 10.777], [3.601, 8.431, 2.361], [1.616, 6.903, 6.625], [0.692, 10.134, 0.372]], "In": [[8.221, 9.904, 5.954], [8.017, 2.246, 5.915], [2.297, 4.075, 8.436], [5.379, 10.769, 4.317], [5.337, 0.125, 1.16], [2.287, 9.624, 5.17], [7.013, 8.158, 3.238], [5.205, 8.329, 10.118], [6.464, 5.52, 7.624], [1.884, 6.826, 10.924], [5.02, 8.425, 6.788], [2.54, 9.561, 8.791], [0.952, 6.371, 3.564], [7.952, 6.427, 0.202], [0.13, 1.598, 6.444], [8.377, 10.17, 0.436], [0.159, 1.971, 9.99], [7.839, 1.288, 2.908], [7.672, 3.076, 10.777], [4.049, 2.656, 3.115]], "O": [[7.679, 4.082, 6.685], [5.181, 6.297, 5.897], [0.565, 7.251, 8.111], [7.324, 0.597, 4.865], [4.813, 7.473, 3.27], [4.593, 4.597, 8.896], [0.801, 9.983, 2.09], [2.119, 10.876, 10.574], [6.478, 10.062, 2.614], [5.256, 1.293, 7.484], [1.845, 0.716, 5.707], [0.606, 2.627, 8.132], [9.447, 8.656, 7.11], [7.972, 8.13, 1.328], [2.283, 7.312, 1.986], [4.052, 4.67, 3.559], [3.14, 2.984, 6.845], [0.587, 8.543, 10.587], [7.265, 1.596, 9.247], [5.69, 1.462, 2.719], [6.726, 5.955, 3.51], [9.592, 6.586, 9.899], [6.477, 10.134, 10.472], [8.836, 8.742, 4.248], [10.244, 4.904, 7.772], [2.635, 8.441, 6.985], [7.078, 4.913, 9.783], [6.388, 8.947, 5.241], [2.332, 2.722, 10.057], [8.988, 9.084, 9.756], [9.707, 3.558, 10.209], [10.359, 0.201, 10.818], [5.571, 3.518, 0.549], [7.794, 1.28, 0.852], [0.432, 4.751, 2.427], [0.724, 2.236, 1.047], [9.938, 2.194, 3.241], [9.237, 5.346, 4.176], [5.748, 6.567, 0.244], [9.316, 0.681, 6.554], [0.228, 9.763, 4.696], [2.779, 0.558, 8.105], [3.419, 1.388, 1.503], [4.304, 1.584, 4.906], [4.153, 10.294, 6.002], [8.195, 4.665, 1.461], [7.122, 10.281, 7.737], [3.388, 5.243, 0.324], [7.434, 3.172, 3.889], [3.197, 7.803, 9.729], [4.715, 9.795, 8.625], [0.399, 10.002, 8.381], [9.24, 10.539, 2.381], [5.947, 7.377, 8.35], [2.533, 5.547, 7.084], [4.312, 9.171, 0.941], [3.424, 9.816, 3.421], [0.118, 6.118, 5.644], [10.583, 7.64, 2.605], [1.051, 5.15, 9.955], [2.112, 7.414, 4.874], [4.746, 0.999, 10.222], [9.937, 3.297, 5.73], [1.866, 2.602, 3.629], [8.29, 6.374, 6.595]], "W": [[10.306, 9.296, 3.231], [4.998, 4.947, 10.633], [9.484, 5.148, 6.103], [6.111, 0.284, 8.795], [0.451, 2.945, 2.628], [10.313, 8.578, 8.64], [3.509, 1.284, 6.61]]}}, "run_times": ["melt and quench on the learned potential PET-MAD-S 1.6 (with VASP's single points, to correct its pressure), 6 runs (98 to 99 atoms): 2,543 to 3,236 s each on 16 vCPUs (AMD EPYC, Intel Xeon).", "r²SCAN+rVV10 relaxation in VASP, 6 runs (98 to 99 atoms): 1,520 to 6,391 s each on 16 vCPUs (AMD EPYC).", "r²SCAN response to a field in VASP, 4 runs (98 to 99 atoms): 2,272 to 3,803 s each on 16 vCPUs (AMD EPYC).", "r²SCAN+rVV10 force constants in VASP, 4 runs (98 to 99 atoms): 1,505 to 1,710 s each on 16 vCPUs (AMD EPYC).", "r²SCAN+rVV10 elastic constants in VASP, 6 runs (98 to 99 atoms): 2,605 to 4,091 s each on 16 vCPUs (AMD EPYC, Intel Xeon).", "HSE06 levels in VASP, 4 runs (98 to 99 atoms): 246 to 360 s each on 16 vCPUs (AMD EPYC).", "r²SCAN optical spectrum in VASP, 4 runs (98 to 99 atoms): 1,943 to 2,441 s each on 16 vCPUs (AMD EPYC)."]}